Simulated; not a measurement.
{"series": "Guests on Zr's site in Pb2ZrTiO6 (R3m)", "what_changes": "the guest", "about": "These values are gathered from the members' own records, and the series may have further members that aren't given here. A pair of members is compared in the methods that have both. The methods disagree on it if two put it in opposite orders, each by more than any stated margin, and it's otherwise too close to tell if one is within that margin. Signs are counted likewise. A percentage is null where the mean size is within the margin. Agreement between methods doesn't show that they're right.", "quantities": [{"quantity": "the donor level, at which it stops being positive, in eV below the conduction-band bottom", "methods_and_checks": ["Each member is one guest atom in a supercell at one k-point, corrected for the cell's size, and usually by a larger cell in r²SCAN, which in narrow gaps has four. With VASP its structures were searched for in PBEsol and relaxed in r²SCAN, with rVV10 where that is named. The hybrids HSE06 and DD-RSH-CAM, in our DFT code, start mainly from those and from each other's, and r²SCAN's levels are set against HSE06's band edges, so the three aren't independent. Spin–orbit coupling is left out. Where an element has several sites, members may be on different ones. A value that isn't settled is left out, and the members' own records have further doubts. On 104 measured levels r²SCAN was 14% of the gap off on average, which passed our mark. It missed on 3d metals on a site and in Ge. On 105 measured levels HSE06 was 13% of the gap off on average, which passed our mark. It missed on 3d metals on a site, on interstitials and in Ge. On 98 measured levels DD-RSH-CAM was 16% of the gap off on average, which passed our mark. It missed on 3d metals on a site, on interstitials, in Ge, on single acceptors, on interstitial hydrogen and on 3d metals. The tests of the method as it's run here weren't blind: the calculation, and our rules for which values count, were refined after results on those cases had been seen, though nothing was fitted to them. In earlier blind tests against measurement, all three passed our mark on hydrogen and missed it on single donors, and r²SCAN passed it on 3d metals and missed it on single acceptors. A level in the gap is never negative, so the tally of signs says nothing here."], "members": [{"member": "Li", "note": "None is counted, though there may be one, in r²SCAN. In DD-RSH-CAM a state came from a start with a further trapped hole, which r²SCAN wasn't given.", "HSE06": 3.51, "DD-RSH-CAM": 3.8}, {"member": "Be", "note": "None is counted, though there may be one, in each method."}, {"member": "Al", "note": "It is (+1/−1) in r²SCAN. It is (+3/−1) in HSE06. It is (+2/−1) in DD-RSH-CAM.", "r²SCAN": 3.58, "HSE06": 3.45, "DD-RSH-CAM": 3.53}, {"member": "Si", "note": "It is (+2/0) in r²SCAN. It isn't settled in HSE06 and DD-RSH-CAM.", "r²SCAN": 3.42}, {"member": "V", "r²SCAN": 1.74, "HSE06": 2.1, "DD-RSH-CAM": 2.86}, {"member": "Cr", "r²SCAN": 2.64, "HSE06": 3.02, "DD-RSH-CAM": 3.97}, {"member": "Mn", "note": "It is (+2/0) in r²SCAN. It is (+3/0) in HSE06 and DD-RSH-CAM. It has no larger supercell.", "r²SCAN": 3.5, "HSE06": 3.68, "DD-RSH-CAM": 3.91}, {"member": "Fe", "note": "It is (+1/−1) in r²SCAN and HSE06. It is (+2/−1) in DD-RSH-CAM.", "r²SCAN": 2.91, "HSE06": 3.48, "DD-RSH-CAM": 3.93}, {"member": "Co", "note": "It is (+4/−1) in HSE06. It isn't settled in DD-RSH-CAM.", "r²SCAN": 3.34, "HSE06": 3.57}, {"member": "Zn", "note": "None is counted, though there may be one, in DD-RSH-CAM. It isn't settled in r²SCAN and HSE06."}, {"member": "Ga", "note": "It is (+1/−1) in each method.", "r²SCAN": 3.58, "HSE06": 3.6, "DD-RSH-CAM": 3.79}, {"member": "As", "note": "It is (+1/−1) in each method.", "r²SCAN": 1.76, "HSE06": 1.85, "DD-RSH-CAM": 2.12}, {"member": "Nb", "r²SCAN": 0.54, "HSE06": 0.66, "DD-RSH-CAM": 1.14}, {"member": "Mo", "r²SCAN": 1.25, "HSE06": 1.36, "DD-RSH-CAM": 1.77}, {"member": "Ru", "r²SCAN": 2.06, "HSE06": 2.37, "DD-RSH-CAM": 2.68}, {"member": "Rh", "note": "It isn't settled in HSE06 and DD-RSH-CAM.", "r²SCAN": 2.91}, {"member": "Ag", "note": "It is (+3/0) in r²SCAN. It is (+3/−1) in HSE06. It is (+2/−2) in DD-RSH-CAM.", "r²SCAN": 3.27, "HSE06": 3.24, "DD-RSH-CAM": 3.54}, {"member": "Sb", "note": "It is (+1/−1) in each method.", "r²SCAN": 0.99, "HSE06": 1.15, "DD-RSH-CAM": 1.42}, {"member": "Ta", "note": "None is counted, though there may be one, in r²SCAN. It isn't settled in HSE06 and DD-RSH-CAM."}, {"member": "W", "r²SCAN": 0.77, "HSE06": 0.63, "DD-RSH-CAM": 0.95}, {"member": "Re", "note": "It is (+2/0) in DD-RSH-CAM.", "r²SCAN": 1.71, "HSE06": 1.74, "DD-RSH-CAM": 2.18}, {"member": "Ir", "r²SCAN": 2.39, "HSE06": 2.55, "DD-RSH-CAM": 2.88}, {"member": "Pt", "note": "It rests on a trapped carrier's orbital in r²SCAN. It isn't settled in HSE06 and DD-RSH-CAM.", "r²SCAN": 3.17}, {"member": "Au", "note": "It is (+1/−2) in r²SCAN. It is (+1/−1) in HSE06 and DD-RSH-CAM. It rests on a trapped carrier's orbital in r²SCAN.", "r²SCAN": 2.62, "HSE06": 2.81, "DD-RSH-CAM": 3.24}], "agreement": {"margin": 0.05, "all methods": {"on_each_member's_sign": {"agree": 18, "disagree": 0}, "on_each_pair's_order": {"agree": 127, "disagree": 14, "too_close_to_tell": 11}}, "HSE06 against r²SCAN": {"on_each_member's_sign": {"agree": 17, "disagree": 0}, "on_each_pair's_order": {"agree": 124, "disagree": 4, "too_close_to_tell": 8}, "mean_difference": 0.154, "mean_absolute_difference_as_percent_of_the_mean_size": 8.3, "mean_absolute_difference_in_changes_between_members_as_percent_of_their_mean_size": 17.6}, "DD-RSH-CAM against r²SCAN": {"on_each_member's_sign": {"agree": 16, "disagree": 0}, "on_each_pair's_order": {"agree": 100, "disagree": 11, "too_close_to_tell": 9}, "mean_difference": 0.537, "mean_absolute_difference_as_percent_of_the_mean_size": 24.6, "mean_absolute_difference_in_changes_between_members_as_percent_of_their_mean_size": 33.4}}}, {"quantity": "the acceptor level, at which it turns negative, in eV above the valence-band top", "methods_and_checks": ["Each member is one guest atom in a supercell at one k-point, corrected for the cell's size, and usually by a larger cell in r²SCAN, which in narrow gaps has four. With VASP its structures were searched for in PBEsol and relaxed in r²SCAN, with rVV10 where that is named. The hybrids HSE06 and DD-RSH-CAM, in our DFT code, start mainly from those and from each other's, and r²SCAN's levels are set against HSE06's band edges, so the three aren't independent. Spin–orbit coupling is left out. Where an element has several sites, members may be on different ones. A value that isn't settled is left out, and the members' own records have further doubts. On 104 measured levels r²SCAN was 14% of the gap off on average, which passed our mark. It missed on 3d metals on a site and in Ge. On 105 measured levels HSE06 was 13% of the gap off on average, which passed our mark. It missed on 3d metals on a site, on interstitials and in Ge. On 98 measured levels DD-RSH-CAM was 16% of the gap off on average, which passed our mark. It missed on 3d metals on a site, on interstitials, in Ge, on single acceptors, on interstitial hydrogen and on 3d metals. The tests of the method as it's run here weren't blind: the calculation, and our rules for which values count, were refined after results on those cases had been seen, though nothing was fitted to them. In earlier blind tests against measurement, all three passed our mark on hydrogen and missed it on single donors, and r²SCAN passed it on 3d metals and missed it on single acceptors. A level in the gap is never negative, so the tally of signs says nothing here."], "members": [{"member": "Li", "note": "It is (0/−3) in HSE06 and DD-RSH-CAM. It isn't settled in r²SCAN. In DD-RSH-CAM a state came from a start with a further trapped hole, which r²SCAN wasn't given.", "HSE06": 0.79, "DD-RSH-CAM": 1.12}, {"member": "Be", "note": "It is (0/−2) in HSE06 and DD-RSH-CAM. It isn't settled in r²SCAN.", "HSE06": 0.53, "DD-RSH-CAM": 0.84}, {"member": "Al", "note": "It is (+1/−1) in r²SCAN. It is (+3/−1) in HSE06. It is (+2/−1) in DD-RSH-CAM.", "r²SCAN": 0.29, "HSE06": 0.46, "DD-RSH-CAM": 0.88}, {"member": "Si", "note": "None is counted, though there may be one, in r²SCAN. It isn't settled in HSE06 and DD-RSH-CAM."}, {"member": "V", "r²SCAN": 2.48, "HSE06": 2.31, "DD-RSH-CAM": 2.12}, {"member": "Cr", "r²SCAN": 1.36, "HSE06": 0.98, "DD-RSH-CAM": 0.56}, {"member": "Mn", "note": "It has no larger supercell.", "r²SCAN": 1.97, "HSE06": 1.45, "DD-RSH-CAM": 0.95}, {"member": "Fe", "note": "It is (+1/−1) in r²SCAN and HSE06. It is (+2/−1) in DD-RSH-CAM.", "r²SCAN": 0.97, "HSE06": 0.44, "DD-RSH-CAM": 0.49}, {"member": "Co", "note": "It is (+4/−1) in HSE06. It isn't settled in DD-RSH-CAM.", "r²SCAN": 0.95, "HSE06": 0.35}, {"member": "Ni", "note": "It is (0/−2) in r²SCAN and HSE06. It isn't settled in DD-RSH-CAM.", "r²SCAN": 1.02, "HSE06": 0.51}, {"member": "Zn", "note": "It is (0/−2) in DD-RSH-CAM. It isn't settled in r²SCAN and HSE06.", "DD-RSH-CAM": 0.58}, {"member": "Ga", "note": "It is (+1/−1) in each method.", "r²SCAN": 0.3, "HSE06": 0.32, "DD-RSH-CAM": 0.63}, {"member": "As", "note": "It is (+1/−1) in each method.", "r²SCAN": 2.12, "HSE06": 2.07, "DD-RSH-CAM": 2.29}, {"member": "Nb", "r²SCAN": 3.36, "HSE06": 3.43, "DD-RSH-CAM": 3.64}, {"member": "Mo", "r²SCAN": 2.65, "HSE06": 2.6, "DD-RSH-CAM": 2.66}, {"member": "Ru", "r²SCAN": 2.17, "HSE06": 2.05, "DD-RSH-CAM": 2.23}, {"member": "Rh", "note": "It isn't settled in HSE06 and DD-RSH-CAM.", "r²SCAN": 1.19}, {"member": "Pd", "note": "It is (0/−2) in r²SCAN and DD-RSH-CAM. It isn't settled in HSE06.", "r²SCAN": 1.8, "DD-RSH-CAM": 1.44}, {"member": "Ag", "note": "It is (+3/−1) in HSE06. It is (+2/−2) in DD-RSH-CAM.", "r²SCAN": 0.73, "HSE06": 0.67, "DD-RSH-CAM": 0.88}, {"member": "Sb", "note": "It is (+1/−1) in each method.", "r²SCAN": 2.89, "HSE06": 2.77, "DD-RSH-CAM": 3.0}, {"member": "Ta", "note": "None is counted, though there may be one, in r²SCAN. It isn't settled in HSE06 and DD-RSH-CAM."}, {"member": "W", "note": "None is counted, though there may be one, in each method."}, {"member": "Re", "r²SCAN": 3.23, "HSE06": 3.31, "DD-RSH-CAM": 3.35}, {"member": "Ir", "r²SCAN": 1.68, "HSE06": 1.64, "DD-RSH-CAM": 1.79}, {"member": "Pt", "note": "It is (0/−4) in r²SCAN. It isn't settled in HSE06 and DD-RSH-CAM.", "r²SCAN": 2.25}, {"member": "Au", "note": "It is (+1/−2) in r²SCAN. It is (+1/−1) in HSE06 and DD-RSH-CAM. It rests on a trapped carrier's orbital in r²SCAN.", "r²SCAN": 1.26, "HSE06": 1.11, "DD-RSH-CAM": 1.17}], "agreement": {"margin": 0.05, "all methods": {"on_each_member's_sign": {"agree": 20, "disagree": 0}, "on_each_pair's_order": {"agree": 153, "disagree": 19, "too_close_to_tell": 10}}, "HSE06 against r²SCAN": {"on_each_member's_sign": {"agree": 17, "disagree": 0}, "on_each_pair's_order": {"agree": 123, "disagree": 6, "too_close_to_tell": 7}, "mean_difference": -0.174, "mean_absolute_difference_as_percent_of_the_mean_size": 12.4, "mean_absolute_difference_in_changes_between_members_as_percent_of_their_mean_size": 23.7}, "DD-RSH-CAM against r²SCAN": {"on_each_member's_sign": {"agree": 16, "disagree": 0}, "on_each_pair's_order": {"agree": 104, "disagree": 13, "too_close_to_tell": 3}, "mean_difference": -0.0737, "mean_absolute_difference_as_percent_of_the_mean_size": 17.2, "mean_absolute_difference_in_changes_between_members_as_percent_of_their_mean_size": 41.5}}}, {"quantity": "formation energy from the elements at 0 K, with the Fermi level in mid-gap, in eV", "methods_and_checks": ["The guest comes from its element at 0 K, and any atom that it replaces returns to its own, so no compound limits their chemical potentials. The Fermi level is in the middle of HSE06's gap, and each method has its own lowest charge there. The elements have r²SCAN's structures and magnetic orders in each method, but for weak moments and moves worth under 0.05 eV, and any change that r²SCAN found in a larger supercell is added in each. Unless it's noted otherwise, the r²SCAN and rev-vdW-DF2 values are VASP's, shifted by our DFT code's difference from it on single points in r²SCAN. The HSE06 value comes from the same code and supercells as its levels, with no dispersion forces. The rev-vdW-DF2 value comes from single points in VASP on r²SCAN's structures and spins, at each charge within 0.5 eV of the lowest in r²SCAN. HSE06's and rev-vdW-DF2's formation energies haven't been checked against measurements."], "members": [{"member": "Li", "note": "HSE06's value rests on elemental Zr, and a hybrid is poorly suited to a metal with partly filled d bands. In DD-RSH-CAM a state came from a start with a further trapped hole, which r²SCAN wasn't given.", "r²SCAN": 5.21, "HSE06": 5.24, "rev-vdW-DF2": 4.71}, {"member": "Be", "note": "HSE06's value rests on elemental Zr, and a hybrid is poorly suited to a metal with partly filled d bands.", "r²SCAN": 3.88, "HSE06": 3.84, "rev-vdW-DF2": 3.52}, {"member": "Al", "note": "HSE06's value rests on elemental Zr, and a hybrid is poorly suited to a metal with partly filled d bands.", "r²SCAN": 2.35, "HSE06": 2.49, "rev-vdW-DF2": 2.04}, {"member": "Si", "note": "HSE06's value rests on elemental Zr, and a hybrid is poorly suited to a metal with partly filled d bands.", "r²SCAN": 2.62, "HSE06": 2.49, "rev-vdW-DF2": 2.6}, {"member": "V", "note": "The charge in mid-gap is +1 in r²SCAN, 0 in HSE06, +1 in rev-vdW-DF2. HSE06's value rests on elemental V and Zr, and a hybrid is poorly suited to a metal with partly filled d bands. The shift of VASP's values is 0.25 eV downwards.", "r²SCAN": 2.78, "HSE06": 2.69, "rev-vdW-DF2": 2.64}, {"member": "Mn", "note": "The charge in mid-gap is 0 in r²SCAN, −2 in HSE06, 0 in rev-vdW-DF2. HSE06's value rests on elemental Mn and Zr, and a hybrid is poorly suited to a magnetic metal. It has no larger supercell.", "r²SCAN": 4.96, "HSE06": 4.8, "rev-vdW-DF2": 4.98}, {"member": "Fe", "note": "HSE06's value rests on elemental Fe and Zr, and a hybrid is poorly suited to a magnetic metal.", "r²SCAN": 6.12, "HSE06": 5.6, "rev-vdW-DF2": 6.37}, {"member": "Co", "note": "The charge in mid-gap is −2 in r²SCAN, −2 in HSE06, −1 in rev-vdW-DF2. HSE06's value rests on elemental Co and Zr, and a hybrid is poorly suited to a magnetic metal.", "r²SCAN": 7.14, "HSE06": 6.1, "rev-vdW-DF2": 7.19}, {"member": "Ni", "r²SCAN": 7.07, "rev-vdW-DF2": 7.44}, {"member": "Zn", "note": "HSE06's value rests on elemental Zr, and a hybrid is poorly suited to a metal with partly filled d bands.", "r²SCAN": 6.34, "HSE06": 6.37, "rev-vdW-DF2": 6.06}, {"member": "Ga", "note": "HSE06's value rests on elemental Zr, and a hybrid is poorly suited to a metal with partly filled d bands.", "r²SCAN": 5.23, "HSE06": 5.34, "rev-vdW-DF2": 4.98}, {"member": "As", "note": "HSE06's value rests on elemental Zr, and a hybrid is poorly suited to a metal with partly filled d bands.", "r²SCAN": 7.39, "HSE06": 7.31, "rev-vdW-DF2": 7.1}, {"member": "Nb", "note": "HSE06's value rests on elemental Nb and Zr, and a hybrid is poorly suited to a metal with partly filled d bands.", "r²SCAN": 1.3, "HSE06": 1.34, "rev-vdW-DF2": 1.29}, {"member": "Mo", "note": "HSE06's value rests on elemental Mo and Zr, and a hybrid is poorly suited to a metal with partly filled d bands.", "r²SCAN": 4.05, "HSE06": 4.32, "rev-vdW-DF2": 3.88}, {"member": "Ru", "note": "HSE06's value rests on elemental Ru and Zr, and a hybrid is poorly suited to a metal with partly filled d bands.", "r²SCAN": 7.94, "HSE06": 7.8, "rev-vdW-DF2": 7.86}, {"member": "Rh", "r²SCAN": 8.09, "rev-vdW-DF2": 7.85}, {"member": "Pd", "r²SCAN": 9.49, "rev-vdW-DF2": 9.29}, {"member": "Ag", "note": "HSE06's value rests on elemental Zr, and a hybrid is poorly suited to a metal with partly filled d bands.", "r²SCAN": 9.41, "HSE06": 9.39, "rev-vdW-DF2": 8.84}, {"member": "Sb", "note": "HSE06's value rests on elemental Zr, and a hybrid is poorly suited to a metal with partly filled d bands.", "r²SCAN": 6.35, "HSE06": 6.48, "rev-vdW-DF2": 6.35}, {"member": "Hf", "note": "HSE06's value rests on elemental Hf and Zr, and a hybrid is poorly suited to a metal with partly filled d bands. The shift of VASP's values is 0.24 eV upwards.", "r²SCAN": -0.22, "HSE06": -0.14, "rev-vdW-DF2": -0.15}, {"member": "Ta", "note": "HSE06's value rests on elemental Ta and Zr, and a hybrid is poorly suited to a metal with partly filled d bands.", "r²SCAN": 0.64, "HSE06": 0.69, "rev-vdW-DF2": 0.68}, {"member": "W", "note": "HSE06's value rests on elemental W and Zr, and a hybrid is poorly suited to a metal with partly filled d bands. The shift of VASP's values is 0.39 eV downwards.", "r²SCAN": 3.07, "HSE06": 3.3, "rev-vdW-DF2": 2.97}, {"member": "Re", "note": "The charge in mid-gap is +2 in r²SCAN, +2 in HSE06, +3 in rev-vdW-DF2. HSE06's value rests on elemental Re and Zr, and a hybrid is poorly suited to a metal with partly filled d bands. The shift of VASP's values is 0.54 eV downwards.", "r²SCAN": 6.08, "HSE06": 6.26, "rev-vdW-DF2": 5.87}, {"member": "Ir", "note": "HSE06's value rests on elemental Ir and Zr, and a hybrid is poorly suited to a metal with partly filled d bands.", "r²SCAN": 8.82, "HSE06": 8.62, "rev-vdW-DF2": 8.49}, {"member": "Pt", "r²SCAN": 9.35, "rev-vdW-DF2": 8.98}, {"member": "Au", "r²SCAN": 9.94, "rev-vdW-DF2": 9.32}], "agreement": {"margin": 0.1, "all methods": {"on_each_member's_sign": {"agree": 26, "disagree": 0}, "on_each_pair's_order": {"agree": 306, "disagree": 7, "too_close_to_tell": 12}}, "rev-vdW-DF2 against r²SCAN": {"on_each_member's_sign": {"agree": 26, "disagree": 0}, "on_each_pair's_order": {"agree": 310, "disagree": 3, "too_close_to_tell": 12}, "mean_difference": -0.163, "mean_absolute_difference_as_percent_of_the_mean_size": 4.0, "mean_absolute_difference_in_changes_between_members_as_percent_of_their_mean_size": 7.9}, "HSE06 against r²SCAN": {"on_each_member's_sign": {"agree": 21, "disagree": 0}, "on_each_pair's_order": {"agree": 203, "disagree": 3, "too_close_to_tell": 4}, "mean_difference": -0.0538, "mean_absolute_difference_as_percent_of_the_mean_size": 3.6, "mean_absolute_difference_in_changes_between_members_as_percent_of_their_mean_size": 8.9}}}, {"quantity": "its charge with the Fermi level in mid-gap", "methods_and_checks": ["Each member is one guest atom in a supercell at one k-point, corrected for the cell's size, and usually by a larger cell in r²SCAN, which in narrow gaps has four. With VASP its structures were searched for in PBEsol and relaxed in r²SCAN, with rVV10 where that is named. The hybrids HSE06 and DD-RSH-CAM, in our DFT code, start mainly from those and from each other's, and r²SCAN's levels are set against HSE06's band edges, so the three aren't independent. Spin–orbit coupling is left out. Where an element has several sites, members may be on different ones. A value that isn't settled is left out, and the members' own records have further doubts. On 104 measured levels r²SCAN was 14% of the gap off on average, which passed our mark. It missed on 3d metals on a site and in Ge. On 105 measured levels HSE06 was 13% of the gap off on average, which passed our mark. It missed on 3d metals on a site, on interstitials and in Ge. On 98 measured levels DD-RSH-CAM was 16% of the gap off on average, which passed our mark. It missed on 3d metals on a site, on interstitials, in Ge, on single acceptors, on interstitial hydrogen and on 3d metals. The tests of the method as it's run here weren't blind: the calculation, and our rules for which values count, were refined after results on those cases had been seen, though nothing was fitted to them. In earlier blind tests against measurement, all three passed our mark on hydrogen and missed it on single donors, and r²SCAN passed it on 3d metals and missed it on single acceptors. In the tallies, a charge of 0 or two equal charges count as too close to tell."], "members": [{"member": "Li", "note": "In DD-RSH-CAM a state came from a start with a further trapped hole, which r²SCAN wasn't given.", "r²SCAN": -3.0, "HSE06": -3.0, "DD-RSH-CAM": -3.0}, {"member": "Be", "r²SCAN": -2.0, "HSE06": -2.0, "DD-RSH-CAM": -2.0}, {"member": "Al", "r²SCAN": -1.0, "HSE06": -1.0, "DD-RSH-CAM": -1.0}, {"member": "Si", "r²SCAN": 0.0, "HSE06": 0.0, "DD-RSH-CAM": 0.0}, {"member": "V", "r²SCAN": 1.0, "HSE06": 0.0, "DD-RSH-CAM": -1.0}, {"member": "Mn", "note": "It has no larger supercell.", "r²SCAN": 0.0, "HSE06": -2.0, "DD-RSH-CAM": -2.0}, {"member": "Fe", "r²SCAN": -1.0, "HSE06": -1.0, "DD-RSH-CAM": -1.0}, {"member": "Co", "r²SCAN": -2.0, "HSE06": -2.0}, {"member": "Ni", "r²SCAN": -2.0}, {"member": "Zn", "r²SCAN": -2.0, "HSE06": -2.0, "DD-RSH-CAM": -2.0}, {"member": "Ga", "r²SCAN": -1.0, "HSE06": -1.0, "DD-RSH-CAM": -1.0}, {"member": "As", "r²SCAN": 1.0, "HSE06": 1.0, "DD-RSH-CAM": 1.0}, {"member": "Nb", "r²SCAN": 1.0, "HSE06": 1.0, "DD-RSH-CAM": 1.0}, {"member": "Mo", "r²SCAN": 2.0, "HSE06": 2.0, "DD-RSH-CAM": 2.0}, {"member": "Ru", "r²SCAN": 0.0, "HSE06": 0.0, "DD-RSH-CAM": 0.0}, {"member": "Rh", "r²SCAN": -1.0}, {"member": "Pd", "r²SCAN": -2.0}, {"member": "Ag", "r²SCAN": -3.0, "HSE06": -3.0, "DD-RSH-CAM": -3.0}, {"member": "Sb", "r²SCAN": 1.0, "HSE06": 1.0, "DD-RSH-CAM": 1.0}, {"member": "Hf", "r²SCAN": 0.0, "HSE06": 0.0, "DD-RSH-CAM": 0.0}, {"member": "Ta", "r²SCAN": 1.0, "HSE06": 1.0}, {"member": "W", "r²SCAN": 2.0, "HSE06": 2.0, "DD-RSH-CAM": 2.0}, {"member": "Re", "r²SCAN": 2.0, "HSE06": 2.0, "DD-RSH-CAM": 2.0}, {"member": "Ir", "r²SCAN": -1.0, "HSE06": -1.0, "DD-RSH-CAM": -1.0}, {"member": "Pt", "r²SCAN": 0.0}, {"member": "Au", "r²SCAN": -3.0}], "agreement": {"all methods": {"on_each_member's_sign": {"agree": 16, "disagree": 1, "too_close_to_tell": 4}, "on_each_pair's_order": {"agree": 167, "disagree": 7, "too_close_to_tell": 36}}, "HSE06 against r²SCAN": {"on_each_member's_sign": {"agree": 16, "disagree": 0, "too_close_to_tell": 5}, "on_each_pair's_order": {"agree": 171, "disagree": 4, "too_close_to_tell": 35}, "mean_difference": -0.143, "mean_absolute_difference_as_percent_of_the_mean_size": 11.1, "mean_absolute_difference_in_changes_between_members_as_percent_of_their_mean_size": 15.1}, "DD-RSH-CAM against r²SCAN": {"on_each_member's_sign": {"agree": 14, "disagree": 1, "too_close_to_tell": 4}, "on_each_pair's_order": {"agree": 135, "disagree": 7, "too_close_to_tell": 29}, "mean_difference": -0.211, "mean_absolute_difference_as_percent_of_the_mean_size": 16.7, "mean_absolute_difference_in_changes_between_members_as_percent_of_their_mean_size": 21.7}}}, {"quantity": "the distance from the guest to its nearest atom at that charge, in Å", "methods_and_checks": ["It is VASP's, in the first supercell, after a search in PBEsol, and wasn't checked against measurement. Each functional relaxes from the last one's structure, and stops once it's predicted to gain under 8 meV more (16 in r²SCAN, after its first step), so distances may be a few hundredths of an Å off its own minimum, or still the last one's."], "members": [{"member": "Li", "note": "In DD-RSH-CAM a state came from a start with a further trapped hole, which r²SCAN wasn't given.", "r²SCAN": 1.98}, {"member": "Be", "r²SCAN": 1.55}, {"member": "Al", "r²SCAN": 1.87}, {"member": "Si", "r²SCAN": 1.64}, {"member": "V", "r²SCAN": 1.73}, {"member": "Mn", "note": "It has no larger supercell.", "r²SCAN": 1.85}, {"member": "Fe", "r²SCAN": 1.9}, {"member": "Co", "r²SCAN": 2.01}, {"member": "Ni", "r²SCAN": 2.02}, {"member": "Zn", "r²SCAN": 1.99}, {"member": "Ga", "r²SCAN": 1.93}, {"member": "As", "r²SCAN": 1.8}, {"member": "Nb", "r²SCAN": 1.88}, {"member": "Mo", "r²SCAN": 1.8}, {"member": "Ru", "r²SCAN": 1.91}, {"member": "Rh", "r²SCAN": 2.02}, {"member": "Pd", "r²SCAN": 2.16}, {"member": "Ag", "r²SCAN": 2.13}, {"member": "Sb", "r²SCAN": 1.95}, {"member": "Hf", "r²SCAN": 2.01}, {"member": "Ta", "r²SCAN": 1.91}, {"member": "W", "r²SCAN": 1.83}, {"member": "Re", "r²SCAN": 1.78}, {"member": "Ir", "r²SCAN": 2.05}, {"member": "Pt", "r²SCAN": 2.0}, {"member": "Au", "r²SCAN": 1.97}]}]}